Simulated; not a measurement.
{"formula": "Lu2RhIr", "space_group": "Fm-3m", "property": "optical response and colour of a metal", "method": {"name": "r²SCAN", "program": "dft", "known_error": "In our tests on 21 metals, its reflectance near 633 nm missed the measured one by 4 percentage points in the median, but by 19 to 28 in copper, TiN and AuAl₂, and in an earlier test by 38 in VN."}, "notes": ["The spectrum is that of independent particles, without local fields or spin–orbit coupling. The free electrons' damping isn't calculated, but taken as 0.1 eV. The transitions between bands are smeared by 0.1 eV, and their lifetimes, which would smooth peaks and dips, are left out.", "A reflectance is a flat surface's at normal incidence, and the colour is that of its mirror reflection in daylight. They and ε are means over polarisations. The film is free-standing and has that mean ε, and the sunlight is AM1.5G. The sphere is far smaller than the wavelength, and a value for a range is a mean over photon energy. The dip is the lowest clear local minimum from 390 to 750 nm, and its place is only rough.", "The lowest plasmon is taken as the first energy at which ε₁ rises through zero with an ε₂ under 2, or under 5 if that zero is sharp. The strongest peak of energy loss can lie far higher. Over 8 eV ε₁ often grazes zero, so the plasmon can be many eV wide, and another zero could have counted. Its energy hasn't been tested against measurement."], "values": {"unscreened_plasma_energy_of_free_electrons_eV": 4.16, "lowest_plasmon_eV": 11.84, "interband_onset_eV": null, "reflectance_percent": {"450 nm": 25, "550 nm": 58, "633 nm": 68, "650 nm": 68}, "permittivity_at_633_nm": {"ε1": -10, "ε2": 11}, "dip_in_reflectance": {"wavelength_nm": 440, "reflectance_percent": 24}, "interband_ε2": {"0.5 eV": 122, "0.75 eV": 71, "1 eV": 48, "1.25 eV": 26, "1.5 eV": 20, "2 eV": 9.7, "3 eV": 6.0, "5 eV": 14}, "plasmonic_quality_−ε1/ε2_at_633_nm": 0.96, "colour_CIELAB": {"L*": 81, "a*": -2, "b*": 34, "C*": 34}, "sunlight_absorbed_by_an_opaque_piece_percent": 36, "daylight_through_a_10_nm_film_percent": 46, "absorption_of_a_small_sphere_in_water_um2_per_um3": {"400 to 700 nm": 28, "700 to 1350 nm": 4.2}, "mean_interband_ε2_from_800_to_2500_nm": 52}, "structure": {"cell": {"a": 6.667}, "sites": [["Lu", "8c", 0.25, 0.25, 0.25], ["Rh", "4a", 0, 0, 0], ["Ir", "4b", 0.5, 0.5, 0.5]], "relaxed_in": "r²SCAN", "starting_structure": "a calculated one from the Materials Project"}, "ground_state": {"method": "r²SCAN", "program": "dft", "energy_above_hull_meV_per_atom": 0, "magnetic_order": "none"}, "notes_on_the_results": {"notes": ["The mean ε₁ first rises through zero at 2.66 eV, but with an ε₂ of 4.8 that is too damped to count as a plasmon. With such a loss a zero counts only if its width is under a fifth of its energy, and this one's width is 0.72 eV. The lowest zero that is sharp, or has little loss, is the plasmon at 11.84 eV.", "Up to 8 eV, the mean ε₂ of the transitions between bands has a local peak of 16 at 5.1 eV. It is already over 1 at 0.3 eV, the lowest energy that is looked at, so no onset is given. A clear window, in which it stays under 1 just above the plasmon, is looked for only where the plasmon lies under 5 eV.", "Between 0.5 and 5 eV, a small sphere of it in water absorbs with its most prominent peak at 2.50 eV, where its cross-section for each volume is 47 μm² per μm³ and ε is −2.2 + 5.3i. The sphere's plasmon needs ε₁ near −3.5 and a small ε₂."]}, "run_times": {"this_property": ["r²SCAN single point with independent-particle optics (4 atoms, 9×9×9 k-mesh, 87 bands, k·p interpolation between the k-points): 73 s on 4 vCPUs (Intel Xeon)."]}}